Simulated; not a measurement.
{"formula": "Ni2MnSn", "space_group": "Fm-3m", "property": "magnetic moments under pressure", "method": {"name": "r²SCAN, from cells of slightly less and more volume with the shape and atoms relaxed, at 0 K", "program": "dft", "known_error": "In our tests of r²SCAN on three strongly magnetic metals, the net moment's fall with pressure was within 12% of the measured one in two of them, but three times too small in YFe₂, and in 29 crystals whose d ln m/d ln V was 1 or more, another meta-GGA found no magnetic order in half, and typically differed by a factor of two in the rest."}, "notes": ["Those differ slightly, which adds to the error of any difference between the runs, and can by itself fail a check.", "The values leave out spin–orbit coupling.", "The remaining notes are on the crystal's structure and ground state.", "r²SCAN can give a metal moments that are too large, or that the real one lacks, and can choose the wrong order."], "values": {"log_moment_slope_with_log_volume": 0.43, "hydrostatic_bulk_modulus_GPa": 152}, "structure": {"cell": {"a": 6.019}, "sites": [["Ni", "8c", 0.25, 0.25, 0.25], ["Mn", "4a", 0, 0, 0], ["Sn", "4b", 0.5, 0.5, 0.5]], "relaxed_in": "r²SCAN", "starting_structure": "a measured one from the Crystallography Open Database"}, "ground_state": {"method": "r²SCAN", "program": "dft", "energy_above_hull_meV_per_atom": 11, "magnetic_order": "ferromagnetic"}, "notes_on_the_results": {"notes": ["With 2% less and more volume (steps of 0.02 in ln V), and the shape and atoms relaxed, in the same magnetic order, the pressure changes by +3.19 and −2.89 GPa, which is a bulk modulus of 152 GPa.", "The integral of the spin density's size, which is 1.21 μB per atom, changes by −0.86% when squeezed and by +0.87% when stretched, so d ln m/d ln V is 0.43. The net moment changes by −0.037 and +0.039 μB per formula unit."]}, "run_times": {"this_property": ["r²SCAN relaxation in a fixed cell, 2 runs (4 atoms, 16×16×16 k-mesh, spin-polarised, 1 step): 6 to 9 s each on 16 vCPUs (AMD EPYC).", "r²SCAN relaxation in a fixed cell (4 atoms, 16×16×16 k-mesh, spin-polarised, 1 step): 18 s on 16 vCPUs (AMD EPYC).", "Together these used 8.8 vCPU-minutes."]}}